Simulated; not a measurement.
{"formula": "CsKSn2Sb2", "space_group": "P3m1", "property": "Mössbauer parameters", "of": {"nucleus": "119Sn"}, "method": {"name": "r²SCAN+rVV10", "program": "dft", "known_error": "In our tests its isomer shifts missed 27 measured ones by 0.12 mm/s on average, and its splittings were typically a quarter off, and too large for tin(II)."}, "notes": ["The parameters are for atoms at rest. Velocities are for the γ ray of 23.87 keV. The splitting has the sign of eQVzz, for the excited level's tabulated quadrupole moment Q of −132 mb (Stone, IAEA, INDC(NDS)-0833, 2021). A site's number counts its element's sites in the structure's order.", "The isomer shift is against CaSnO₃ or SnO₂, from the density at the nucleus by a straight line that is fitted to the measured shifts of 27 sites. How well it ranks similar crystals hasn't been tested.", "Spin–orbit coupling is left out, which can move the gradients at and beside Sn and Sb. In our tests it moved some heavy elements' by next to nothing, and Bi's in Bi₂Se₃ by over half.", "The remaining notes are on the crystal's structure and ground state.", "Without spin–orbit coupling, a narrow gap in r²SCAN+rVV10 of a compound of Sb, Te, Hg or Tl can be too wide as well as too narrow.", "With spin–orbit coupling a gap in r²SCAN+rVV10 is usually too narrow, so it needn't be nearer the real one than the gap without."], "structure": {"cell": {"a": 4.423, "c": 13.56}, "sites": [["Cs", "1a", 0, 0, 0], ["K", "1b", "1/3", "2/3", 0.5006], ["Sn", "1c", "2/3", "1/3", 0.2178], ["Sn", "1c", "2/3", "1/3", 0.6915], ["Sb", "1a", 0, 0, 0.3214], ["Sb", "1b", "1/3", "2/3", 0.795]], "relaxed_in": "r²SCAN+rVV10", "starting_structure": "a calculated one from the Open Quantum Materials Database"}, "values": {"sites": {"Sn1": {"isomer_shift_mm_per_s": 2.44, "quadrupole_splitting_mm_per_s": 1.13, "Vzz_1e21_V_per_m2": -13.7, "asymmetry": 0, "Vzz_axis": "along c"}, "Sn2": {"isomer_shift_mm_per_s": 2.42, "quadrupole_splitting_mm_per_s": 1.1, "Vzz_1e21_V_per_m2": -13.2, "asymmetry": 0, "Vzz_axis": "along c"}}, "mean_isomer_shift_mm_per_s": 2.43}, "ground_state": {"method": "r²SCAN+rVV10", "program": "dft", "energy_above_hull_meV_per_atom": 0, "magnetic_order": "none"}, "notes_on_the_results": {"notes": ["By Löwdin's projections, Sn1's valence shell holds 1.57 s and 2.47 p electrons, of which the p orbital along the axis of Vzz holds 0.98 electrons, and the two across it 0.74 each on average; Sn2's valence shell holds 1.63 s and 2.62 p electrons, of which the p orbital along the axis of Vzz holds 1.07 electrons, and the two across it 0.77 each on average. These counts move charge from anions to cations, so they compare only between sites with like neighbours, and to about 0.03 electron. In our tests such counts followed large changes of a gradient, but not always those of about 10%. In a few test crystals an s electron was worth about +3.6 mm/s of shift, and a p electron −0.4."]}, "run_times": {"this_property": ["r²SCAN+rVV10 single point with electric field gradients (6 atoms, 225 k-points): 12 s on 4 vCPUs (AMD EPYC).", "r²SCAN+rVV10 single point (6 atoms, 225 k-points): 16 s on 4 vCPUs (AMD EPYC).", "Together these used 1.9 vCPU-minutes."]}}